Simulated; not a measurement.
{"formula": "AlO(OH)", "space_group": "Pnma", "property": "the elastic constants, and the bulk, shear and Young's moduli", "method": {"name": "small strains, starting from the crystal as relaxed in revPBE+D3", "program": "our DFT code", "run_in": "revPBE+D3", "as_run": ["Our DFT code strained the relaxed crystal, in revPBE+D3."], "in_general": "The cell is strained slightly along each independent direction, its atoms are relaxed, and the elastic constants are read from the stresses, in the ground state's own method and magnetic order. The moduli are Hill's means for a dense polycrystal at 0 K. They say how a perfect crystal gives at first, and nothing of when it yields or breaks. Our DFT code, VASP or ABINIT gives the forces and stresses, and our own scripts fit the constants to them. Outside our DFT code they also relax the atoms, and they correct VASP's stress for its cutoff."}, "notes": ["Our DFT code strained the relaxed crystal, in revPBE+D3."], "values": {"bulk_modulus_in_GPa": 153, "shear_modulus_in_GPa": 119, "Young's_modulus_in_GPa": 283}, "structure": {"cell": {"a": 9.45, "b": 2.851, "c": 4.379}, "sites": [["Al", "4c", 0.1429, 0.25, 0.0493], ["O", "4c", 0.3033, 0.25, 0.7979], ["O", "4c", 0.4453, 0.25, 0.3014], ["H", "4c", 0.408, 0.25, 0.0849]], "relaxed_in": "revPBE+D3", "starting_structure": "a measured one from the Crystallography Open Database"}, "notes_on_the_results": {"notes": ["Elastic constants in GPa (atoms relaxed under strains of about 1%, x along a and y in the plane of a and b): C₁₁ = 333, C₁₂ = 86.2, C₁₃ = 76.6, C₂₂ = 377, C₂₃ = 45.9, C₃₃ = 269, C₄₄ = 93.7, C₅₅ = 124, C₆₆ = 127.", "A polycrystal, by Hill's mean: bulk modulus 153 GPa, shear modulus 119 GPa, Young's modulus 283 GPa, Poisson's ratio 0.19."]}, "run_times": {"this_calculation": ["Our DFT code, revPBE+D3 relaxation in a fixed cell for the elastic constants, 6 runs (16 atoms, 160 k-points): from 5 s (5 steps) to 7 s (6 steps) on 16 vCPUs (AMD EPYC), summing to 35 s.", "Our DFT code, revPBE+D3 relaxation in a fixed cell for the elastic constants (16 atoms, 160 k-points, 1 step): 7 s on 4 vCPUs (AMD EPYC).", "Together these used 9.8 vCPU-minutes."]}}